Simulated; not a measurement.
{"formula": "ZnInAlTe2Se2", "space_group": "C2", "property": "orbital make-up of the electronic states", "method": {"name": "r²SCAN+rVV10, with Löwdin's projections of the states", "program": "our DFT code", "known_error": "In our tests on 61 crystals, our DFT code and VASP agreed within 0.05 eV on a centre and 1 point on a share nine times in ten, but another choice of orbitals often changes a share by 10 to 60% of itself, and typically moves a centre by 0.1 eV, or by 0.3 for an early metal's d and 0.7 for a metal's p."}, "notes": ["Our DFT code projects the states on free atoms' orbitals, made orthogonal by Löwdin's method, and our own script averages over energy, so counts and shares are approximate.", "A shell's centre is the mean energy of the middle 80% of its filled states, over all its element's atoms, and its marks are the means around their 10% and 90% points. Its count includes its share of the bonds, so a formally empty shell has one too.", "In our tests against measurement (in arXiv:1505.05245 and arXiv:2007.11150), r²SCAN put the d states of Zn and Cd 1.6 to 3.2 eV too high.", "Energies are from the valence-band top, and states are counted down to −17 eV. A shell may have gaps between its marks, so its centre is a mean and needn't be a level. Weight in a distant band can pull a mark far out, and the centre too.", "The shares of the highest filled and the lowest empty state are means over any states that are degenerate with them. Those within 0.3 eV can differ, since a flatter band nearby can outweigh that state.", "The rest of the states lies in shells that aren't named, such as most elements' outer s, or in no orbital, as between the atoms. At the lowest empty state it is so large that the named shells are a poor description. Most metals' empty p shells aren't projected on, so their neighbours' counts and shares take in part of that weight.", "These states are calculated without spin–orbit coupling, which would split In 5p, Se 4p and Te 5p.", "The remaining notes are on the crystal's structure and ground state.", "The gap in r²SCAN+rVV10 is typically 20 to 30% too narrow, by our tests.", "With spin–orbit coupling a gap in r²SCAN+rVV10 is usually too narrow, so it needn't be nearer the real one than the gap without."], "values": {"filled_shells": {"Zn 3d": {"electrons_per_atom": 10.0, "centre_eV": -6.92, "lower_mark_eV": -7.0, "upper_mark_eV": -6.7}, "In 5s": {"electrons_per_atom": 1.1, "centre_eV": -6.15, "lower_mark_eV": -12.1, "upper_mark_eV": -3.5}, "In 5p": {"electrons_per_atom": 1.7, "centre_eV": null, "lower_mark_eV": null, "upper_mark_eV": -1.4}, "Al 3p": {"electrons_per_atom": 1.7, "centre_eV": null, "lower_mark_eV": null, "upper_mark_eV": -1.8}, "Te 5s": {"electrons_per_atom": 1.7, "centre_eV": -10.9, "lower_mark_eV": -11.5, "upper_mark_eV": -6.5}, "Te 5p": {"electrons_per_atom": 4.5, "centre_eV": -2.35, "lower_mark_eV": -5.1, "upper_mark_eV": -0.6}, "Se 4p": {"electrons_per_atom": 4.7, "centre_eV": -2.82, "lower_mark_eV": -5.4, "upper_mark_eV": -1.1}}, "shares_within_0.3_eV_of_the_valence_band_top_percent": {"Te 5p": 79, "Se 4p": 8, "Te 5s": 4, "In 5p": 4, "Al 3p": 1, "the rest": 3}, "shares_within_0.3_eV_of_the_conduction_band_bottom_percent": {"In 5s": 21, "Se 4p": 20, "Te 5p": 10, "Al 3p": 9, "In 5p": 6, "Te 5s": 2, "the rest": 32}, "shares_of_the_highest_filled_state_percent": {"Te 5p": 75, "Se 4p": 15, "Te 5s": 3, "Al 3p": 2, "In 5p": 2, "Zn 3d": 1, "the rest": 2}, "shares_of_the_lowest_empty_state_percent": {"In 5s": 18, "Se 4p": 17, "Al 3p": 7, "Te 5p": 7, "In 5p": 6, "Te 5s": 3, "the rest": 42}}, "structure": {"cell": {"a": 8.168, "b": 11.757, "c": 5.835, "beta": 134.37}, "sites": [["Zn", "2a", 0, 0, 0], ["In", "2b", 0, 0.7366, 0.5], ["Al", "2a", 0, 0.5028, 0], ["Te", "4c", 0.2158, 0.3672, 0.4944], ["Se", "4c", 0.2385, 0.1186, 0.9668]], "relaxed_in": "r²SCAN+rVV10", "starting_structure": "a calculated one from the Open Quantum Materials Database"}, "ground_state": {"method": "r²SCAN+rVV10", "program": "our DFT code", "energy_above_hull_meV_per_atom": 65, "magnetic_order": "none"}, "notes_on_the_results": {"notes": ["Part of In 5p lies far down, among the s bands, which pull its lower mark down to −12.5 eV, and can pull its centre too, which comes out at −4.91 eV, so neither is given as a value.", "Part of Al 3p lies far down, among the s bands, which pull its lower mark down to −12.7 eV, and can pull its centre too, which comes out at −5.48 eV, so neither is given as a value."]}, "run_times": {"this_property": ["Our DFT code, r²SCAN+rVV10 single point with density of states (7 atoms, 5×5×5 k-mesh, 11×11×11 k-mesh for the density of states): 48 s on 16 vCPUs (AMD EPYC)."]}}